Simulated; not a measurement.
{"formula": "Tm5Re2O12", "space_group": "C2/m", "property": "refractive index and optical absorption", "method": {"name": "r²SCAN by independent particles, moved to HSE06's gap, without excitons, local fields, phonons or spin–orbit coupling", "program": "our DFT code"}, "notes": ["Coordinates of k are in the reciprocal axes of the conventional cell.", "The remaining notes are on the crystal's structure and ground state.", "Tm is calculated as trivalent, with its 4f electrons held in the core, so their moment and levels are left out. Its PAW file is pslibrary's, regenerated with an added f projector that was set by agreement with VASP.", "Tm's empty 4f level may really lie below the conduction band, and narrow the gap.", "The ground state's band edges weren't searched for again with spin–orbit coupling, so its gap with that may be too wide. The ground state's two gaps alone don't show whether spin–orbit coupling has inverted the bands.", "The ground state's values with spin–orbit coupling are our DFT code's without it, plus the changes that VASP finds in r²SCAN, since our DFT code can't add it with our PAW files that hold 4f electrons in the core.", "r²SCAN can choose the wrong magnetic order, or give one to a crystal that really has none."], "caution": "Some of these results are doubtful; see the notes after them.", "structure": {"cell": {"a": 12.175, "b": 5.561, "c": 7.378, "beta": 107.92}, "sites": [["Tm", "2a", 0, 0, 0], ["Tm", "4i", 0.3026, 0, 0.1405], ["Tm", "4i", 0.3144, 0, 0.6769], ["Re", "4h", 0, 0.2137, 0.5], ["O", "4i", 0.0023, 0, 0.292], ["O", "4i", 0.4992, 0, 0.3196], ["O", "8j", 0.1536, 0.2522, 0.0726], ["O", "8j", 0.1667, 0.2544, 0.5864]], "relaxed_in": "r²SCAN", "starting_structure": "a measured one from the Crystallography Open Database"}, "values": {"refractive_index_at_589_nm": null, "onset_of_direct_absorption_at_1_per_μm_eV": null}, "ground_state": {"method": "r²SCAN", "program": "our DFT code", "energy_above_hull_meV_per_atom": 0, "magnetic_order_without_4f_moments": "ferromagnetic", "kind_of_order_is_decided_in_this_method": false}, "notes_on_the_results": {"notes": ["The unshifted direct gap is under 0.15 eV. The dipoles grow as one over that gap, and a shift doesn't shrink them, so the absorption near the edge can be far too high. So none of the figures in these notes is given as a value.", "Optical spectrum by independent particles, in our DFT code with r²SCAN, without excitons, local fields, phonons or spin–orbit coupling. Every transition is moved up by 0.46 eV, which makes the least direct gap 0.59 eV, as in HSE06. That is also its band gap, to within 0.02 eV.", "The transition across r²SCAN's least direct gap, at the zone-boundary point k = (0.5, 0.5, 0), is weak: its Kane energy 2|p|²/m is 0.23 eV, as a mean over polarisations. No transition at that point up to 3.0 eV higher has a mean Kane energy of 1 eV. But absorption is strong just above that gap, from transitions at other k-points, so this one doesn't describe the edge, which is given no Kane energy.", "Averaged over polarisations, absorption reaches 1 per μm (10⁴ cm⁻¹) at 0.59 eV, which is 0.01 eV above the band gap of 0.57 eV, and 10 per μm at 0.60 eV. At 589 nm (2.10 eV) it is 2.8 per μm.", "Some polarisation reaches 1 per μm at 0.59 eV, and at 0.68 eV all of them do, a spread of 0.09 eV. The first polarisation lies along b and the last perpendicular to the ab plane, 90° apart.", "Up to 8 eV, the mean ε₂ has peaks of 13 at 0.7 eV, 5.7 at 2.3 eV and 5.5 at 5.3 eV.", "With the ions held, the mean permittivity is 9.32 in the static limit, for a long-wave index of 3.05 and a birefringence of 1.969. At 589 nm the mean refractive index is 2.99 (2.10 along c, 2.30 perpendicular to the bc plane and 4.13 along b), with a birefringence of 2.037. That photon's energy lies above the direct gap, so the index there is the real part of a complex one, and can change fast with the wavelength. The mean index doesn't rise from 656 nm to 486, where it is 2.45 and 1.29, so it has no Abbe number.", "Sunlight (AM1.5G) offers 63.6 mA/cm² above the band gap of 0.57 eV, of which a film 500 nm thick on a mirror, with no reflection at its front, absorbs 49.4. With only the radiative loss of a perfect absorber with that gap, the film's efficiency would be 13.7%.", "The shift exceeds the gap that it corrects, so the strength of the absorption near the edge is uncertain. In a magnet one shift for all transitions is crude, and those within an ion's own shell, which colour many such crystals, are missing. If p, d or f levels of Re form a band edge, spin–orbit coupling mixes them, which can brighten a weak or forbidden transition, though not one that parity forbids, and can shrink the spread between polarisations. The 4f electrons of Tm are held in the core, so every transition from or to them is missing.", "HSE06 can hold up moments and open a false gap in a compound of a 4d or 5d metal that is really a metal, as many ruthenates and molybdates are.", "The remaining notes are on the crystal's structure and ground state.", "The magnetic order is undecided, since the lowest states are too close to rank with confidence.", "In r²SCAN, a gap as narrow as this crystal's is often half the real one, or less."], "on_the_method": {"known_error": "Our tests don't cover a spectrum that fails its checks."}}, "run_times": {"this_property": ["Our DFT code, HSE06 single point with band energies, 3 runs (19 atoms, 36 k-points, spin-polarised): from 6.5 min to 6.8 min (both of those: bands at 5 k-points) on 16 vCPUs (AMD EPYC), summing to 20 min.", "Our DFT code, PBEsol+U single point, 4 runs (19 atoms, 15 k-points, spin-polarised): 12 to 23 s each on 4 vCPUs (AMD EPYC), summing to 74 s.", "Our DFT code, PBEsol+U single point (19 atoms, 15 k-points, spin-polarised): 23 s on 16 vCPUs (AMD EPYC).", "Our DFT code, PBEsol+U search for the lowest filling of the orbitals (19 atoms, 15 k-points, spin-polarised, light settings): 2.6 min on 4 vCPUs (AMD EPYC).", "Our DFT code, r²SCAN single point with independent-particle optics, 2 runs (19 atoms, 200 k-points, spin-polarised): 40 s (1 k-point for the optics, 57 empty bands) and 14 min (89 empty bands) on 16 vCPUs (AMD EPYC).", "Together these used 9.5 vCPU-hours."]}}